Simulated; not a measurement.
{"formula": "Sc2TiS4", "space_group": "C2/m", "property": "magnetic ground state among collinear orders", "method": {"name": "r²SCAN", "program": "dft", "known_error": "On insulators without a U in our tests, it told rightly whether a magnet has a net moment or is an antiferromagnet in 124 of 135, missed measured ordered moments by 0.4 μB on average, and gave an order to 9 of 22 that really have none. Its competing phases and elements may have used any of our builds. Put on one zero, their energies agreed within 0.13 meV per atom in nine of ten, but about one magnetic run in fifty ended in another state."}, "notes": ["The moments are spins alone, and a site's is that within a sphere whose radius is about 0.4 of its atom's shortest bond."], "caution": "Some of these results are doubtful; see the notes after them.", "values": {"magnetic_order": "antiferromagnetic", "kind_of_order_is_decided_in_this_method": true, "net_moment_μB_per_formula_unit": 0.0, "site_moments_μB": {"Ti": [1.08, -1.08]}, "list_of_orders": [{"order": "the ground state's order (spins opposed in all of the Ti–Ti pairs at 3.66 Å, none at 6.46 Å and half at 6.92 Å)", "energy_meV_per_magnetic_atom": -72}, {"order": "spins opposed in all of the Ti–Ti pairs at 3.66 Å, half at 6.46 Å and half at 6.92 Å", "energy_meV_per_magnetic_atom": -70}, {"order": "spins opposed in all of the Ti–Ti pairs at 3.66 Å, all at 6.46 Å and half at 6.92 Å", "energy_meV_per_magnetic_atom": -67}, {"order": "spins opposed in half of the Ti–Ti pairs at 3.66 Å, none at 6.46 Å and 3/4 at 6.92 Å", "energy_meV_per_magnetic_atom": -18.9}, {"order": "parallel spins", "energy_meV_per_magnetic_atom": 0}]}, "structure": {"cell": {"a": 13.481, "b": 3.652, "c": 6.449, "beta": 119.24}, "sites": [["Sc", "4i", 0.2645, 0, 0.2524], ["Ti", "2a", 0, 0, 0], ["S", "4i", 0.1206, 0, 0.8025], ["S", "4i", 0.3691, 0, 0.7181]], "relaxed_in": "r²SCAN", "starting_structure": "a calculated one from the Alexandria database"}, "ground_state": {"method": "r²SCAN", "program": "dft", "energy_above_hull_meV_per_atom": 56}, "notes_on_the_results": {"notes": ["By their coarse meshes of k-points, the list's energies can be several meV off.", "Spins are opposed in all of the Ti–Ti pairs at 3.65 Å. The spins form alternating (110) layers, 3.5 Å apart.", "This is the lowest state found from ten collinear starts. The list's distances and energies, per Ti, are from rougher runs with fewer k-points, on the structure relaxed from parallel spins. With the two compared states relaxed and with the full k-points, this state lies 84 meV per Ti below parallel spins. The list leaves out further states, from −17.6 up. In the list, the state at 0 is a metal.", "Without a U, the gap in r²SCAN of a compound with moments on an open d shell can be several times too narrow."]}}